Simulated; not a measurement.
{"formula": "BaCu3Se3", "space_group": "Pm-3n", "property": "Bader charges", "method": {"name": "r²SCAN, with Bader's analysis of the density", "program": "our DFT code", "known_error": "In our tests on over 100 crystals, our DFT code's and VASP's mean charges of an element differed by 0.01 e in the median, and by about 0.3 e at most, in perchlorates, where our DFT code's match a calculation with all the electrons."}, "notes": ["A Bader charge is not an oxidation state: in a salt it's usually smaller, and in an alloy it also counts how the atoms share the space.", "Our own script averages the atoms' charges, and gives any maximum of the density on a bond between two like atoms of a non-metal or metalloid to those atoms.", "Electrons between the atoms, as in an electride, count as an atom's unless the density has a maximum there."], "structure": {"cell": {"a": 6.778}, "sites": [["Ba", "2a", 0, 0, 0], ["Cu", "6c", 0.25, 0, 0.5], ["Se", "6d", 0.25, 0.5, 0]], "relaxed_in": "r²SCAN", "starting_structure": "a calculated one from the Alexandria database"}, "values": {"mean_charges_e": {"Ba": 1.54, "Cu": 0.32, "Se": -0.83}, "mean_basin_volumes_Å3": {"Ba": 29.1, "Cu": 14.8, "Se": 27.4}}, "ground_state": {"method": "r²SCAN", "program": "our DFT code", "energy_above_hull_meV_per_atom": 16, "magnetic_order": "none"}, "run_times": {"this_property": ["Our DFT code, r²SCAN single point with Bader charges (14 atoms, 500 k-points): 52 s on 4 vCPUs (Intel Xeon)."]}}